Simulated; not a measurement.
{"formula": "NaBiF6", "space_group": "R-3", "property": "electric field gradients and quadrupole couplings", "method": {"name": "r²SCAN", "program": "dft", "known_error": "In our tests on 74 crystals, 83 quadrupole couplings of various elements lay typically 10% from the measured ones, and within 25% four times in five, though small ones can be far off."}, "notes": ["The gradients are for atoms at rest. Vzz is the tensor's principal value of largest size. A coupling is the size of eQVzz/h, for the isotope's tabulated quadrupole moment Q (Stone, IAEA, INDC(NDS)-0833, 2021, and for Bi arXiv:2503.19488). The gradients are calculated with harder PAW data than usual, which can change the gradients at elements other than Bi by about a tenth.", "Spin–orbit coupling is left out, which can move the gradients at and beside Bi. In our tests it moved some heavy elements' by next to nothing, and Bi's in Bi₂Se₃ by over half.", "The remaining notes are on the crystal's structure and ground state.", "The gap of a halide in r²SCAN is typically 25 to 35% too narrow, by our tests."], "values": {"sites": {"Na": {"Vzz_1e21_V_per_m2": -0.35, "asymmetry": 0.0, "isotope": "23Na", "quadrupole_coupling_size_MHz": 0.892, "highest_NQR_line_MHz": 0.446}, "Bi": {"Vzz_1e21_V_per_m2": -2.82, "asymmetry": 0.0, "Vzz_axis": "along c", "isotope": "209Bi", "quadrupole_coupling_size_MHz": 28.7, "highest_NQR_line_MHz": 4.79}, "F": {"Vzz_1e21_V_per_m2": 17.7, "asymmetry": 0.04}}}, "structure": {"cell": {"a": 5.311, "c": 15.367}, "sites": [["Na", "3a", 0, 0, 0], ["Bi", "3b", 0, 0, 0.5], ["F", "18f", 0.0118, 0.3121, 0.5761]], "relaxed_in": "r²SCAN", "starting_structure": "a calculated one from the Materials Project"}, "ground_state": {"method": "r²SCAN", "program": "dft", "energy_above_hull_meV_per_atom": 0, "magnetic_order": "none"}, "notes_on_the_results": {"notes": ["By Löwdin's projections, Bi's p orbital along the axis of Vzz holds 0.45 electrons, and the two across it 0.45 each on average. These counts move charge from anions to cations, so they compare only between sites with like neighbours, and to about 0.03 electron. In our tests an imbalance of under 0.2 electron followed the gradient poorly."]}, "run_times": {"this_property": ["r²SCAN single point with electric field gradients (8 atoms, 7×7×7 k-mesh, 800 eV cutoff): 12 s on 4 vCPUs (AMD EPYC).", "r²SCAN single point (8 atoms, 7×7×7 k-mesh): 8 s on 4 vCPUs (AMD EPYC).", "Together these used 80 vCPU-seconds."]}}